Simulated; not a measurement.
{"formula": "BaCo2Ga6Al3", "space_group": "P6/mmm", "property": "Bader charges", "method": {"name": "r²SCAN, with Bader's analysis of the density", "program": "our DFT code", "known_error": "In our tests on over 100 crystals, our DFT code's and VASP's mean charges of an element differed by 0.01 e in the median, and by about 0.3 e at most, in perchlorates, where our DFT code's match a calculation with all the electrons."}, "notes": ["A Bader charge is not an oxidation state: in a salt it's usually smaller, and in an alloy it also counts how the atoms share the space.", "Our own script averages the atoms' charges, and gives any maximum of the density on a bond between two like atoms of a non-metal or metalloid to those atoms.", "Electrons between the atoms, as in an electride, count as an atom's unless the density has a maximum there.", "The remaining notes are on the crystal's structure and ground state.", "r²SCAN puts the magnetic metals Cr, Fe and Co too low in energy beside many of their compounds, so one that has been made can seem unstable, most of all where that element is among its competing phases."], "values": {"mean_charges_e": {"Ba": 1.23, "Co": -2.34, "Ga": -0.28, "Al": 1.7}, "mean_basin_volumes_Å3": {"Ba": 26.3, "Co": 20.8, "Ga": 19.2, "Al": 8.2}}, "structure": {"cell": {"a": 7.816, "c": 3.923}, "sites": [["Ba", "1a", 0, 0, 0], ["Co", "2c", "1/3", "2/3", 0], ["Ga", "6m", 0.2133, 0.4266, 0.5], ["Al", "3f", 0.5, 0, 0]], "relaxed_in": "r²SCAN", "starting_structure": "a calculated one from the Open Quantum Materials Database"}, "ground_state": {"method": "r²SCAN", "program": "our DFT code", "energy_above_hull_meV_per_atom": 24, "magnetic_order": "none"}, "run_times": {"this_property": ["Our DFT code, r²SCAN single point with Bader charges (12 atoms, 637 k-points): 55 s on 4 vCPUs (AMD EPYC)."]}}